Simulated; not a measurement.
{"formula": "Ir2Si3", "space_group": "P6_3/mmc", "property": "optical response and colour of a metal", "method": {"name": "r²SCAN", "program": "dft", "known_error": "In our tests on 21 metals, its reflectance near 633 nm missed the measured one by 4 percentage points in the median, but by 19 to 28 in copper, TiN and AuAl₂, and in an earlier test by 38 in VN."}, "notes": ["The spectrum is that of independent particles, without local fields or spin–orbit coupling. The free electrons' damping isn't calculated, but taken as 0.1 eV. The transitions between bands are smeared by 0.1 eV, and their lifetimes, which would smooth peaks and dips, are left out.", "A reflectance is a flat surface's at normal incidence, and the colour is that of its mirror reflection in daylight. They and ε are means over polarisations. The film is free-standing and has that mean ε, and the sunlight is AM1.5G. The sphere is far smaller than the wavelength, and a value for a range is a mean over photon energy. The dip is the lowest clear local minimum from 390 to 750 nm, and its place is only rough.", "The lowest plasmon is taken as the first energy at which ε₁ rises through zero with an ε₂ under 2, or under 5 if that zero is sharp. The strongest peak of energy loss can lie far higher. Over 8 eV ε₁ often grazes zero, so the plasmon can be many eV wide, and another zero could have counted. Its energy hasn't been tested against measurement."], "values": {"unscreened_plasma_energy_of_free_electrons_eV": 5.83, "least_unscreened_plasma_energy_over_polarisations_eV": 4.25, "polarisation_of_plasmon_and_onset": "across c", "lowest_plasmon_eV": 22.16, "interband_onset_eV": null, "reflectance_percent": {"450 nm": 41, "550 nm": 44, "633 nm": 46, "650 nm": 47}, "permittivity_at_633_nm": {"ε1": -0.38, "ε2": 12}, "dip_in_reflectance": {"wavelength_nm": 580, "reflectance_percent": 42}, "interband_ε2": {"0.5 eV": 32, "0.75 eV": 37, "1 eV": 19, "1.25 eV": 17, "1.5 eV": 15, "2 eV": 11, "3 eV": 9.7, "5 eV": 9.4}, "plasmonic_quality_−ε1/ε2_at_633_nm": 0.03, "colour_CIELAB": {"L*": 72, "a*": -3, "b*": 3, "C*": 4}, "sunlight_absorbed_by_an_opaque_piece_percent": 43, "daylight_through_a_10_nm_film_percent": 33, "width_of_hyperbolic_range_eV": 0.0, "absorption_of_a_small_sphere_in_water_um2_per_um3": {"400 to 700 nm": 18, "700 to 1350 nm": 7.1}, "mean_interband_ε2_from_800_to_2500_nm": 24}, "structure": {"cell": {"a": 3.779, "c": 12.289}, "sites": [["Ir", "4f", "1/3", "2/3", 0.1385], ["Si", "2b", 0, 0, 0.25], ["Si", "4f", "1/3", "2/3", 0.5591]], "relaxed_in": "r²SCAN", "starting_structure": "a calculated one from the Alexandria database"}, "ground_state": {"method": "r²SCAN", "program": "dft", "energy_above_hull_meV_per_atom": 111, "magnetic_order": "none"}, "notes_on_the_results": {"notes": ["The free electrons' plasma energy is 5.83 eV (6.5 across c and 4.2 along c). The plasmon is given for light polarised across c, where the crystal conducts best. That polarisation's ε₁ first rises through zero at 2.05 eV, but with an ε₂ of 12 that is too damped to count as a plasmon. The lowest zero that is sharp, or has little loss, is the plasmon at 22.16 eV.", "Up to 8 eV, the mean ε₂ of the transitions between bands has a local peak of 38 at 0.6 eV. For light polarised across c, the ε₂ of the transitions between bands is already over 1 at 0.3 eV, the lowest energy that is looked at, so no onset is given. A clear window, in which it stays under 1 just above the plasmon, is looked for only where the plasmon lies under 5 eV.", "At 633 nm, by axis, ε is −1.7 + 13i across c and 2.3 + 10i along c. Depending on the polarisation, it reflects 49% across c and 39% along c, a contrast of 10 points.", "The absorption of a small sphere of it in water has no strong, clear peak between 0.5 and 5 eV, but rises to 45 μm² per μm³ by 5 eV. The sphere's plasmon needs ε₁ near −3.5 and a small ε₂.", "From 7.30 eV to 8 eV, the highest that is looked at, ε₁ is negative for one polarisation and positive for another, and that is the widest of several such stretches. But to count as hyperbolic it has to be larger in size than ε₂ in both, and no such range is 0.05 eV wide. Within that stretch it comes nearest at 7.76 eV, where ε is 1.3 + 8.5i across c and −1.8 + 13i along c."]}, "run_times": {"this_property": ["r²SCAN single point with independent-particle optics (10 atoms, 576 k-points, 67 empty bands): 48 s on one H100 GPU."]}}